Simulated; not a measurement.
{"formula": "Ca2MgSi2O7", "space_group": "P-42_1m", "property": "relaxed structure and ground state", "method": {"name": "vdW-DF3-opt2", "program": "VASP 6.6.1", "in_general": "The crystal is relaxed with density functional theory in VASP, a plane-wave PAW code, using vdW-DF3-opt2, a nonlocal van der Waals functional, with spin. DFT starts from a learned potential's guess (PET-MAD or PET-OMat) where that lies near the starting structure, and from the starting structure too where the guess goes far. A few collinear magnetic orders are tried wherever a moment survives, and the relaxation keeps the starting symmetry unless such an order lowers it. All this is at 0 K, for perfectly ordered crystals, without zero-point energy, spin–orbit coupling or a Hubbard U. VASP gives the energies, forces and stresses, and our own optimiser moves the atoms and the cell, with the stress corrected for the finite cutoff."}, "structure": {"cell": {"a": 7.828, "c": 4.987}, "sites": [["Ca", "4e", 0.1678, 0.6678, 0.4954], ["Mg", "2a", 0, 0, 0], ["Si", "4e", 0.3587, 0.8587, 0.0692], ["O", "2c", 0, 0.5, 0.8103], ["O", "4e", 0.3585, 0.8585, 0.746], ["O", "8f", 0.0821, 0.1836, 0.7782]], "relaxed_in": "vdW-DF3-opt2", "starting_structure": "a calculated one from the Materials Project", "before_relaxation": {"space_group": "P-42_1m", "cell": {"a": 7.908, "c": 5.053}, "sites": [["Ca", "4e", 0.1699, 0.6699, 0.4973], ["Mg", "2a", 0, 0, 0], ["Si", "4e", 0.3591, 0.8591, 0.0693], ["O", "2c", 0, 0.5, 0.8135], ["O", "4e", 0.3573, 0.8573, 0.7495], ["O", "8f", 0.082, 0.1848, 0.7809]]}}, "values": {"volume_Å3_per_atom": 12.73, "density_g_per_cm3": 2.96, "formation_energy_eV_per_atom": -3.151, "band_gap_eV": 4.51, "least_direct_gap_eV": 4.96, "magnetic_order": "none"}, "notes_on_the_results": {"notes": ["Relaxed Ca₂MgSi₂O₇: space group P-42_1m, 24 atoms in the primitive cell, 12.73 Å³ per atom, 2.96 g/cm³", "Neighbours: Ca has 8 O at 2.39 to 2.71 Å. Mg has 4 O at 1.92 Å [MgO₄ tetrahedron]. Si has 4 O (1 at 1.61, 2 at 1.63 and 1 at 1.68 Å) [SiO₄ tetrahedron, angles 101 to 118°]. O1 has 2 Si at 1.68 Å (138° apart) and 2 Ca at 2.43 Å. O2 has 1 Si at 1.61 Å and 3 Ca (1 at 2.45 and 2 at 2.71 Å). O3 has 1 Si at 1.63 Å, 1 Mg at 1.92 Å and 2 Ca at 2.39 and 2.68 Å. The shortest Ca–Si distance is 3.00 Å, Mg–Si 3.04 Å, Si–Si 3.13 Å, Ca–Ca 3.72 Å and Ca–Mg 3.82 Å.", "Formation energy: −3.151 eV per atom, from fcc Ca (space group Fm-3m), hcp Mg (space group P6_3/mmc), Si (space group Fd-3m) and O₂ molecules.", "Magnetism: no moments survive from a start with parallel spins.", "Band gap (vdW-DF3-opt2): 4.51 eV, indirect, from Z to Γ. The least direct gap is 4.96 eV, at Γ."]}, "run_times": {"this_calculation": ["The learned potential PET-MAD, first guess at the structure, which DFT may not use (24 atoms): 12 s on 4 vCPUs (Intel Xeon).", "VASP, vdW-DF3-opt2 single point, 2 runs (24 atoms): 74 s (16 k-points, spin-polarised, light settings) and 1.8 min (72 k-points) on 32 vCPUs.", "The learned potential PET-OMat, finite-difference Hessian to precondition DFT's relaxation (24 atoms): 18 s on 4 vCPUs (Intel Xeon).", "VASP, vdW-DF3-opt2 relaxation (24 atoms, 16 k-points, 3 steps): 2.2 min on 32 vCPUs (AMD EPYC).", "VASP, vdW-DF3-opt2 single point with band energies (24 atoms, 45 k-points, bands at 51 k-points): 2.0 min on 32 vCPUs (Intel Xeon).", "Together these used 3.9 vCPU-hours."]}}